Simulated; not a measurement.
{"formula": "La2NiRuO6", "space_group": "R-3", "property": "magnetic ground state among collinear orders", "method": {"name": "r²SCAN+U (U = 2.4 eV on Ni)", "program": "dft", "known_error": "On oxides and halides with a U in our tests, it told rightly whether a magnet has a net moment or is an antiferromagnet in 158 of 184, missed measured ordered moments by 0.3 μB on average, and gave an order to 10 of 11 that really have none. Its competing phases and elements may have used any of our builds. Put on one zero, their energies agreed within 0.13 meV per atom in nine of ten, but about one magnetic run in fifty ended in another state."}, "notes": ["The moments are spins alone, and a site's is that within a sphere whose radius is about 0.4 of its atom's shortest bond. That holds only a third to three quarters of a 4d or 5d ion's spin.", "With a U, an order of the d orbitals can distort a crystal far more than it really does."], "caution": "Some of these results are doubtful; see the notes after them.", "values": {"magnetic_order": "ferrimagnetic", "kind_of_order_is_decided_in_this_method": true, "net_moment_μB_per_formula_unit": 0.0, "site_moments_μB": {"Ni": 1.66, "Ru": -1.08, "O": -0.04}, "list_of_orders": [{"order": "spins opposed in half of the Ni–Ru pairs at 3.93 Å, half at 3.97 Å and all of the Ni–Ni pairs at 5.45 Å", "energy_meV_per_magnetic_atom": -5.2}, {"order": "spins opposed in half of the Ni–Ru pairs at 3.93 Å, all at 3.97 Å and all of the Ni–Ni pairs at 5.45 Å", "energy_meV_per_magnetic_atom": -5.1}, {"order": "spins opposed in none of the Ni–Ru pairs at 3.93 Å, all at 3.97 Å and none of the Ni–Ni pairs at 5.45 Å", "energy_meV_per_magnetic_atom": -4.6}, {"order": "parallel spins", "energy_meV_per_magnetic_atom": 0}, {"order": "the ground state's order (spins opposed in all of the Ni–Ru pairs at 3.93 Å, all at 3.97 Å and none of the Ni–Ni pairs at 5.45 Å)", "energy_meV_per_magnetic_atom": 5.0}]}, "structure": {"cell": {"a": 5.685, "c": 13.101}, "sites": [["La", "6c", 0, 0, 0.2512], ["Ni", "3a", 0, 0, 0], ["Ru", "3b", 0, 0, 0.5], ["O", "18f", 0.0038, 0.4223, 0.2484]], "relaxed_in": "r²SCAN+U (U = 2.4 eV on Ni)", "starting_structure": "a calculated one from the Alexandria database"}, "ground_state": {"method": "r²SCAN+U", "program": "dft", "energy_above_hull_meV_per_atom": 10}, "notes_on_the_results": {"notes": ["By their coarse meshes of k-points, the list's energies can be several meV off.", "The crystal's relaxation began in space group C2/m with 10 atoms in the primitive cell, and didn't keep that symmetry, though it ended within 0.03 Å of some that it had lacked.", "The crystal lies 10 meV per atom above another structure of this formula, a measured one (COD 1530733) in space group P2_1/c.", "Spins are opposed in all of the Ni–Ru pairs at 3.94 Å and in none of the Ni–Ni pairs at 5.46 Å. The pairs that O bridges at over 140° are Ni–O–Ru at 3.94 Å (154°), all opposed.", "This is the lowest state found from ten collinear starts. The list's distances and energies, per Ni or Ru atom, are from rougher runs with fewer k-points, on the structure to which parallel spins first relaxed. With the two compared states relaxed and with the full k-points, this state lies 16.3 meV per Ni or Ru atom below parallel spins. The order that is lowest in the list has no final run to set against this one, so the pattern of the opposed spins is in doubt. The list leaves out further states, from −2.4 up. In the list, the state at +5.0 is a metal.", "This order ends lower than in the list, after a relaxation that strains the crystal by up to 3.3% and shifts atoms by up to 0.33 Å.", "Parallel spins gain 10.5 meV per Ni or Ru atom by a distortion that changes the crystal's symmetry, to which an opposed order led, and the comparison allows for that.", "The electrons with a U may settle in several states, and this is the lowest that a search found in this cell. The orbitals with a U have less symmetry than the starting structure, and the atoms were free to follow.", "The crystal has moments on Ru, which has no U, and in our tests on such compounds the gap in r²SCAN+U was typically a third of HSE06's.", "The ground state leaves out spin–orbit coupling, which is strong on Ru, and can change or remove the moments, and with them the order and any gap."]}}